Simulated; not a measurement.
{"formula": "Y3Pt2AgIn3", "space_group": "P-62m", "property": "Bader charges", "method": {"name": "r²SCAN, with Bader's analysis of the density", "program": "our DFT code", "known_error": "In our tests on over 100 crystals, our DFT code's and VASP's mean charges of an element differed by 0.01 e in the median, and by about 0.3 e at most, in perchlorates, where our DFT code's match a calculation with all the electrons."}, "notes": ["A Bader charge is not an oxidation state: in a salt it's usually smaller, and in an alloy it also counts how the atoms share the space.", "Our own script averages the atoms' charges, and gives any maximum of the density on a bond between two like atoms of a non-metal or metalloid to those atoms.", "Electrons between the atoms, as in an electride, count as an atom's unless the density has a maximum there.", "The values leave out spin–orbit coupling."], "values": {"mean_charges_e": {"Y": 1.73, "Pt": -1.88, "Ag": -0.91, "In": -0.17}, "mean_basin_volumes_Å3": {"Y": 15.5, "Pt": 29.1, "Ag": 22.6, "In": 23.6}}, "structure": {"cell": {"a": 7.788, "c": 3.772}, "sites": [["Y", "3f", 0.4104, 0, 0], ["Pt", "2d", "1/3", "2/3", 0.5], ["Ag", "1a", 0, 0, 0], ["In", "3g", 0.7324, 0, 0.5]], "relaxed_in": "r²SCAN", "starting_structure": "a calculated one from the Open Quantum Materials Database"}, "ground_state": {"method": "r²SCAN", "program": "our DFT code", "energy_above_hull_meV_per_atom": 0, "magnetic_order": "none"}, "run_times": {"this_property": ["Our DFT code, r²SCAN single point with Bader charges (9 atoms, 637 k-points): 33 s on 4 vCPUs (AMD EPYC)."]}}